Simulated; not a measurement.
{"material": "amorphous SiO₂/largely crystalline HfO₂ with an oxide layer of 75% V and 25% Y", "family": "dipole layers between amorphous silica and largely crystalline hafnia", "design": {"dopant": "V", "codopant": "Y", "share": 25}, "added_cations_1e14_per_cm2": {"V": 5.44, "Y": 1.81}, "method": "Learned potentials made this structure. NEP89 quenched the two films, and PET-MAD relaxed them, and then, with every mass set to 25 u, melted the middle of the stack at 5000 K, held it at 3200 K for 4.5 ps, cooled it to 1400 K in 9 ps and then to 100 K, and relaxed it. r²SCAN at 500 eV (PAW, Γ point, dipole correction) then relaxed it for up to 12 steps, towards 0.12 eV/Å. Atoms tagged 0 stayed where the potentials put them, and those tagged 2 moved as one body. The undoped stacks' and crystalline oxides' values were calculated beforehand in the DFT code, with the same PAW files. A threshold shift is the vacuum step of a blank, which is the same stack with a layer of HfO₂, less this stack's.", "check_against_measurements": "This method missed its check: for six elements, differences between mean shifts were 0.32 V off, where 0.25 was allowed and predicting no change gives 0.44. That supports a large change's direction, and not its size. The other quantities are unchecked. No measured shift was compared for V. Measured with Y alone, in other stacks: −0.14 V for 0.1 nm of its oxide, and −0.22 V for 0.7 nm (Zheng et al., IEEE Transactions on Electron Devices, 2022).", "limits": "There is no silicon channel, gate metal or fixed charge, and the layer was put at the interface by hand. The potentials have no explicit long-range electrostatics. PET-MAD's energies favour large dipoles more than r²SCAN's do, so it probably exaggerates differences between layers. The slab's free faces can set its gap. The melt's height is fixed by an assumed volume for each oxide, which the added thickness mostly repeats.", "note": "This is one small glass. Its step scatters from glass to glass by 0.6 to 1.2 V, depending on the layer, so only the mean of many is a prediction. A state's shares are as the DFT code divides it among the atoms, and another division would give other shares.", "zero_of_the_shifts": "The blank only adds HfO₂ to HfO₂, which should shift nothing, yet its vacuum step lies 0.26 ± 0.05 V from that of the stack with no layer, for an unknown cause. So the zero of these shifts is unsure by about that much, and those from the blank were mostly more negative than the measured ones.", "threshold_shift_of_all_cells_V": {"mean": -0.318, "standard_error": 0.074, "cells": 126, "mean_from_the_stack_with_no_layer": -0.05}, "left_out_of_the_mean_because": "the gap was under 0.2 eV", "r2SCAN": {"vacuum_step_hafnia_less_silica_eV": 0.357, "slab_gap_eV": 0.045, "highest_filled_state_shares": {"O": 0.94, "Si": 0.0, "Hf": 0.06, "Y": 0.0, "V": 0.0}, "lowest_empty_state_shares": {"O": 0.28, "Si": 0.02, "Hf": 0.0, "Y": 0.0, "V": 0.69}, "threshold_shift_V": -1.241, "largest_force_left_eV_per_angstrom": 0.085, "dopants": {"V": {"effective_coordination_number": 3.8, "oxygen_bond_angstrom": 1.705, "share_of_its_oxygens_on_Si": 0.36, "share_of_its_oxygens_on_Hf": 0.36}, "Y": {"effective_coordination_number": 5.36, "oxygen_bond_angstrom": 2.236, "share_of_its_oxygens_on_Si": 0.33, "share_of_its_oxygens_on_Hf": 0.5}}, "Si_O_Si_bridges": 41, "oxygens_on_one_Si": 14, "O_O_bonds": 0}, "structure_from_the_learned_potentials": {"cell_angstrom": [10.5, 10.5, 30.0], "elements": "O Si O O O O Si O O O Si O O Si O O Si Si Si O O Si O O O Si Si O Si O O O Si O O Si Si O O Si O Si O Si O O O O Si Si O O Si O O Si O O Si O O O O O O O Si O O O Si O O O Hf O O O O O Hf O O Hf O O Hf O O O Hf O O O Hf O O O Hf O Hf O O O O O O O O O O O Hf O O Hf Hf Hf O O Hf O O Hf Hf Hf Hf Hf Hf Hf O O O Hf Hf Hf O O O O O O Hf O O O O O Y V O O O V V O O Y O O O O V O O O O V O V", "tags": "01001000101100110111010010110011010010011000100000010010000101110110111111221222111211221221211221211122211212222211212222212122211111112111121211111111111111111111111111", "positions_angstrom": [[7.891, 5.193, 6.432], [9.53, 1.789, 17.901], [6.822, 0.282, 8.162], [1.609, 0.13, 8.113], [1.778, 1.508, 10.404], [0.536, 1.276, 5.991], [8.693, 3.921, 7.096], [8.406, 7.182, 8.134], [2.771, 9.385, 11.674], [0.491, 7.145, 8.026], [9.299, 1.627, 10.47], [7.812, 1.93, 9.949], [2.058, 3.404, 5.482], [9.74, 7.282, 9.072], [9.707, 6.047, 10.236], [7.239, 9.117, 9.959], [4.563, 2.6, 8.371], [2.065, 5.863, 14.446], [3.104, 5.083, 11.684], [7.319, 4.576, 10.924], [5.439, 8.671, 7.865], [8.562, 9.302, 10.893], [3.94, 5.146, 5.344], [1.858, 6.798, 5.753], [2.859, 5.686, 10.186], [4.308, 0.776, 6.042], [5.942, 5.496, 11.052], [2.784, 6.831, 15.5], [6.03, 9.64, 9.016], [7.02, 7.79, 5.959], [5.288, 8.98, 12.128], [3.605, 1.516, 12.34], [7.302, 1.797, 8.428], [9.743, 8.574, 10.026], [4.41, 7.724, 5.598], [0.564, 7.515, 6.43], [6.577, 8.15, 12.666], [9.622, 7.086, 5.802], [4.414, 2.258, 5.294], [3.01, 2.31, 11.123], [9.189, 0.264, 11.303], [1.221, 1.483, 8.915], [6.127, 2.892, 8.469], [3.434, 6.524, 6.08], [4.722, 4.813, 11.851], [3.928, 3.719, 7.416], [5.436, 10.142, 5.685], [4.317, 1.161, 7.634], [8.194, 6.815, 6.553], [3.628, 3.622, 5.827], [8.135, 2.38, 7.144], [2.601, 6.011, 12.903], [0.884, 2.815, 6.412], [3.536, 6.479, 7.689], [10.113, 1.407, 9.105], [1.424, 10.497, 6.491], [8.848, 4.271, 8.657], [2.868, 0.084, 5.754], [5.616, 8.594, 6.249], [8.404, 4.75, 14.768], [0.703, 9.109, 6.172], [6.489, 6.716, 11.91], [2.337, 3.678, 11.695], [4.853, 10.241, 9.948], [10.112, 3.799, 6.323], [3.978, 2.67, 9.862], [3.942, 6.462, 9.252], [1.507, 2.741, 7.928], [5.428, 5.79, 9.533], [8.09, 8.671, 12.281], [4.152, 9.142, 10.959], [4.051, 7.893, 9.946], [6.647, 1.013, 20.9], [2.956, 8.609, 20.989], [10.092, 0.608, 23.177], [8.345, 9.992, 22.89], [8.417, 3.932, 19.979], [6.593, 9.67, 24.702], [8.344, 7.268, 22.698], [8.34, 2.019, 22.691], [6.742, 5.084, 19.23], [10.186, 8.382, 19.788], [10.388, 0.95, 16.864], [4.842, 8.523, 24.279], [10.231, 6.059, 21.064], [3.61, 2.064, 16.517], [1.341, 8.524, 24.283], [1.341, 4.746, 22.893], [5.841, 3.557, 20.004], [4.842, 9.993, 22.888], [8.341, 3.27, 24.277], [6.631, 6.311, 20.965], [8.343, 4.744, 22.89], [5.24, 8.899, 19.587], [8.54, 7.43, 20.657], [3.093, 1.977, 24.646], [3.097, 7.228, 24.655], [5.042, 6.128, 18.902], [6.592, 5.857, 23.182], [3.163, 0.67, 21.098], [7.042, 8.809, 16.038], [8.269, 1.135, 18.712], [4.84, 4.745, 22.891], [6.589, 7.229, 24.65], [6.591, 1.978, 24.644], [3.003, 6.012, 21.043], [10.032, 5.582, 16.8], [4.838, 7.27, 22.695], [0.862, 6.491, 18.649], [4.84, 2.019, 22.69], [10.088, 1.976, 24.649], [1.341, 9.994, 22.89], [3.092, 0.608, 23.176], [1.339, 7.272, 22.7], [6.78, 4.701, 17.194], [8.378, 2.06, 20.606], [8.343, 8.522, 24.281], [1.379, 1.578, 20.433], [3.091, 9.67, 24.703], [1.338, 2.021, 22.693], [4.84, 3.27, 24.276], [10.094, 9.669, 24.706], [10.089, 7.227, 24.659], [1.46, 7.281, 20.444], [10.091, 5.86, 23.184], [6.734, 10.145, 19.117], [1.34, 3.272, 24.279], [6.594, 0.606, 23.175], [3.091, 5.86, 23.183], [3.328, 9.824, 19.363], [8.493, 6.358, 18.879], [0.842, 0.024, 14.357], [7.651, 9.104, 20.496], [3.925, 6.858, 17.227], [4.576, 7.24, 20.537], [4.54, 2.209, 20.488], [6.591, 4.418, 24.704], [1.499, 3.743, 17.472], [3.008, 7.764, 18.776], [10.001, 0.973, 21.135], [3.47, 9.832, 17.201], [10.091, 4.417, 24.706], [9.822, 7.719, 17.889], [3.09, 4.418, 24.706], [1.568, 0.174, 19.12], [8.978, 3.108, 17.118], [9.728, 3.116, 11.096], [0.438, 6.205, 14.314], [10.277, 4.68, 18.93], [7.646, 3.747, 16.107], [0.327, 8.779, 16.491], [5.551, 7.722, 16.704], [8.702, 10.021, 15.195], [9.5, 6.0, 15.303], [4.481, 0.481, 16.545], [4.477, 0.047, 14.947], [6.504, 8.161, 14.232], [2.851, 10.444, 13.477], [6.166, 10.477, 16.969], [6.714, 2.624, 15.5], [8.637, 7.374, 15.757], [2.24, 4.286, 14.894], [2.789, 3.649, 16.482], [10.404, 2.428, 19.129], [8.078, 8.923, 17.847], [4.777, 0.877, 18.985], [3.886, 4.808, 16.966], [10.302, 10.175, 15.639], [2.756, 2.996, 20.104], [8.924, 4.501, 10.345]]}, "structure_after_r2SCAN": {"cell_angstrom": [10.5, 10.5, 30.0], "elements": "O Si O O O O Si O O O Si O O Si O O Si Si Si O O Si O O O Si Si O Si O O O Si O O Si Si O O Si O Si O Si O O O O Si Si O O Si O O Si O O Si O O O O O O O Si O O O Si O O O Hf O O O O O Hf O O Hf O O Hf O O O Hf O O O Hf O O O Hf O Hf O O O O O O O O O O O Hf O O Hf Hf Hf O O Hf O O Hf Hf Hf Hf Hf Hf Hf O O O Hf Hf Hf O O O O O O Hf O O O O O Y V O O O V V O O Y O O O O V O O O O V O V", "tags": "01001000101100110111010010110011010010011000100000010010000101110110111111221222111211221221211221211122211212222211212222212122211111112111121211111111111111111111111111", "positions_angstrom": [[7.891, 5.193, 6.432], [9.841, 1.289, 18.043], [6.822, 0.282, 8.162], [1.609, 0.13, 8.113], [1.783, 1.498, 10.396], [0.536, 1.276, 5.991], [8.693, 3.921, 7.096], [8.406, 7.182, 8.134], [2.745, 9.358, 11.626], [0.491, 7.145, 8.026], [9.298, 1.616, 10.469], [7.822, 1.947, 9.941], [2.058, 3.404, 5.482], [9.74, 7.282, 9.072], [9.784, 6.025, 10.206], [7.234, 9.116, 9.952], [4.563, 2.6, 8.371], [2.331, 5.488, 14.568], [3.21, 4.986, 11.727], [7.402, 4.631, 10.921], [5.439, 8.671, 7.865], [8.539, 9.294, 10.911], [3.94, 5.146, 5.344], [1.858, 6.798, 5.753], [2.923, 5.638, 10.242], [4.308, 0.776, 6.042], [5.975, 5.489, 11.017], [3.026, 6.42, 15.663], [6.03, 9.64, 9.016], [7.02, 7.79, 5.959], [5.234, 9.003, 12.167], [3.667, 1.397, 12.317], [7.302, 1.797, 8.428], [9.719, 8.557, 10.043], [4.41, 7.724, 5.598], [0.564, 7.515, 6.43], [6.53, 8.15, 12.691], [9.622, 7.086, 5.802], [4.414, 2.258, 5.294], [3.046, 2.229, 11.14], [9.178, 0.258, 11.299], [1.221, 1.483, 8.915], [6.127, 2.892, 8.469], [3.434, 6.524, 6.08], [4.829, 4.687, 11.797], [3.928, 3.719, 7.416], [5.436, 10.142, 5.685], [4.317, 1.161, 7.634], [8.194, 6.815, 6.553], [3.628, 3.622, 5.827], [8.135, 2.38, 7.144], [2.821, 5.845, 13.027], [0.884, 2.815, 6.412], [3.536, 6.479, 7.689], [10.111, 1.409, 9.1], [1.424, 10.497, 6.491], [8.848, 4.271, 8.657], [2.868, 0.084, 5.754], [5.616, 8.594, 6.249], [8.685, 4.153, 14.868], [0.703, 9.109, 6.172], [6.422, 6.758, 11.849], [2.408, 3.602, 11.728], [4.84, 10.217, 9.936], [10.112, 3.799, 6.323], [3.984, 2.627, 9.856], [3.963, 6.417, 9.259], [1.507, 2.741, 7.928], [5.458, 5.746, 9.49], [8.038, 8.677, 12.288], [4.134, 9.115, 10.942], [4.106, 7.846, 9.95], [6.914, 0.521, 21.008], [3.238, 8.113, 21.11], [10.373, 0.117, 23.327], [8.626, 9.501, 23.04], [8.689, 3.423, 20.064], [6.874, 9.179, 24.852], [8.624, 6.778, 22.848], [8.621, 1.528, 22.841], [7.014, 4.608, 19.385], [10.501, 7.921, 19.96], [10.633, 0.364, 17.02], [5.122, 8.032, 24.429], [10.499, 5.6, 21.224], [3.804, 1.642, 16.666], [1.622, 8.034, 24.433], [1.622, 4.255, 23.043], [6.101, 3.115, 20.208], [5.122, 9.502, 23.038], [8.622, 2.779, 24.427], [6.915, 5.839, 21.116], [8.623, 4.253, 23.04], [5.515, 8.418, 19.7], [8.822, 6.943, 20.833], [3.374, 1.486, 24.796], [3.377, 6.738, 24.805], [5.338, 5.688, 19.03], [6.873, 5.366, 23.332], [3.464, 0.165, 21.228], [7.272, 8.339, 16.07], [8.566, 0.646, 18.838], [5.12, 4.254, 23.041], [6.869, 6.738, 24.8], [6.872, 1.487, 24.794], [3.305, 5.526, 21.174], [10.025, 5.403, 16.904], [5.119, 6.779, 22.845], [1.119, 5.975, 18.786], [5.12, 1.528, 22.84], [10.369, 1.485, 24.799], [1.622, 9.503, 23.04], [3.372, 0.117, 23.326], [1.619, 6.781, 22.85], [7.096, 4.155, 17.36], [8.643, 1.569, 20.753], [8.624, 8.031, 24.431], [1.672, 1.105, 20.573], [3.371, 9.18, 24.853], [1.619, 1.53, 22.843], [5.121, 2.779, 24.426], [10.374, 9.178, 24.856], [10.37, 6.736, 24.809], [1.733, 6.75, 20.595], [10.372, 5.369, 23.334], [7.003, 9.656, 19.196], [1.621, 2.781, 24.429], [6.874, 0.116, 23.325], [3.371, 5.369, 23.333], [3.599, 9.346, 19.485], [8.755, 5.914, 19.063], [1.153, -0.42, 14.504], [7.973, 8.625, 20.528], [4.203, 6.41, 17.373], [4.868, 6.761, 20.698], [4.849, 1.698, 20.626], [6.872, 3.927, 24.854], [1.642, 3.338, 17.402], [3.243, 7.31, 18.887], [10.283, 0.52, 21.272], [3.758, 9.364, 17.293], [10.372, 3.926, 24.856], [10.12, 7.29, 18.096], [3.37, 3.927, 24.856], [1.845, -0.301, 19.256], [9.324, 2.616, 17.23], [9.756, 3.104, 11.092], [0.69, 5.682, 14.427], [10.466, 4.194, 18.891], [7.944, 3.215, 16.24], [0.495, 8.189, 16.495], [5.855, 7.179, 16.743], [8.976, 9.566, 15.228], [9.657, 5.558, 15.282], [4.73, 0.065, 16.681], [4.682, -0.233, 15.049], [6.462, 8.104, 14.247], [3.094, 10.257, 13.529], [6.413, 9.971, 17.043], [7.019, 2.045, 15.704], [8.68, 6.883, 15.225], [2.645, 3.906, 14.917], [3.029, 3.233, 16.55], [10.741, 1.957, 19.23], [8.362, 8.379, 17.839], [5.064, 0.409, 19.059], [4.087, 4.372, 17.15], [10.554, 9.658, 15.73], [3.075, 2.488, 20.233], [8.984, 4.498, 10.336]]}, "run_times": ["melt and quench of 2 cells with the learned potential PET-MAD, 64 runs (170 atoms): 2,615 to 6,395 s each on 4 vCPUs (AMD EPYC, Intel Xeon).", "r²SCAN relaxation, 128 runs (170 atoms): 99 to 728 s each on 16 vCPUs (AMD EPYC, Intel Xeon).", "HSE06 single point, 4 runs (170 atoms): 606 to 1,028 s each on 16 vCPUs (AMD EPYC, Intel Xeon)."]}